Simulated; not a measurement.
{"material": "LaZn₅ on AlGaN₂(0001)", "family": "contacts to nitride semiconductors", "design": {"semiconductor": "AlGaN2", "face": "(0001)", "contact": "LaZn5"}, "name": "LaZn₅ on AlGaN₂(0001)", "semiconductor": "AlGaN2", "semiconductor_face": "(0001)", "contact": "LaZn5", "contact_structure": "relaxed from COD 2233312", "contact_space_group": "P6/mmm", "spin": "none, so any magnetic order is left out", "terminating_element": null, "segregated_element": null, "method": "Periodic cells of alternating semiconductor and contact, each with two interfaces and its own orientation of the contact, which takes the strain. The learned potential PET-MAD chose each cell's endings and arrangement. Our DFT code then relaxed all but the semiconductor's middle in r²SCAN (PAW, 480 eV). A barrier joins r²SCAN's Fermi level to the bulk's HSE06 band edges through the electrostatic potential in that middle, with spin–orbit coupling in the valence edge. It is the named face's, and the interface energy is the mean of that face's and the opposite one's. The interface energy is against the bulk semiconductor and the strained contact, whose strain energy is the learned potential's, at the chemical potentials given, which are in the middle of any range that is left free, and against the pure element for any added atoms. That with no reservoir has each cell at the potentials that favour it least, of those that the two crystals allow with the difference between the two mixed elements held as given. A relaxation has settled once its forces are under 0.12 eV/Å and the next step promises under 0.03 eV, or once they are under 0.35 eV/Å and two steps have gained under 0.03 eV.", "check_against_measurements": {"summary": "This method failed its comparison with measurements on such contacts. Against published electron barriers of 13 contacts on GaN and AlN, it was 1.16 eV off (root mean square), though studies of n-type and p-type layers differ by more than that among themselves. Within one study, the difference between two contacts was 1.00 eV off, which is worse than the 0.42 eV of predicting none. AlGaN₂, BN, most compounds and interface energies are unchecked. That comparison came before the search was made to favour stoichiometric faces, and a rerun of most of its cases was still worse than predicting none. The calculated gaps of GaN and AlN are 3.15 and 5.61 eV, against a measured 3.43 (Liu et al., MRS Proceedings) and 6.02 (Physical Review B 82, 075208, 2010). So these values are this method's, and aren't known to be a real contact's.", "properties": {}}, "notes": ["with one cell, the barrier is that of the arrangement found, and another search could give a different one", "across this face the ordered alloy is a stack of pure planes, and each face is tried with only three of its four endings, so which parent compound's layer the contact meets, and a surplus of up to a plane, needn't be a preference", "on this polar face the barrier is rough, as the potential's slope in the semiconductor's middle is followed in a straight line to the face", "every interface is clean and at 0 K; the search lets the outer 3 to 4 Å of each crystal mix, which for a reactive metal can take up most or all of the contact, as that may be only 11 Å thick", "the search is short and can miss the lowest arrangement, and the barriers have no image lowering or band bending", "the k-mesh is shifted to leave out the zone's centre, so states at a band's very edge aren't sampled; a negative barrier means that the Fermi level lies in the band, and its size is rough", "VASP supplied the band edges' small steps from the k-mesh to the true extrema, and the spin–orbit shift", "the two mixed elements' chemical potentials differ as the energies of formation of AlN and GaN do, or as nearly as the contact allows", "in choosing the cells, any more or less N than a stoichiometric face has was priced at whichever end of the semiconductor's range of chemical potentials favours it least", "AlGaN₂ is an ordered crystal, which stands for the alloy with equal parts", "the search could add or remove outer atoms, so the element that meets the contact needn't be the one that usually ends this face"], "electron_barrier_eV": 1.8, "hole_barrier_eV": 2.38, "hse06_band_gap_eV": 4.18, "interface_energy_J_per_m2": 1.11, "interface_energy_with_no_reservoir_J_per_m2": 1.31, "values_are": "means over the cells", "cells_without_a_result": 0, "barrier_standard_error_eV": 0.27, "barrier_standard_error_is": "from the 0.27 eV by which such a contact's cells usually scatter", "chemical_potentials_against_the_elements_eV": {"Al": -2.6, "Ga": -0.65, "N": -0.65, "La": -1.05, "Zn": -0.21}, "cells": [{"contact_face": "(0001)", "contact_strains_percent": [0.4, 0.4], "area_angstrom2": 25.7, "formula": "Al12Ga15La4N27Zn17", "electron_barrier_eV": 1.8, "hole_barrier_eV": 2.38, "interface_energy_J_per_m2": 1.11, "rough_electron_barrier_at_the_opposite_face_eV": 1.84, "k_mesh": [6, 6, 1], "largest_force_eV_per_angstrom": 0.092, "relaxation_settled": true, "thickest_mixed_layer_angstrom": 0.0, "contact_atoms": 21, "contact_atoms_over_3.6_angstrom_from_the_semiconductors": 15, "structure_from_the_learned_potential": {"lattice_angstrom": [[0.0, 5.448, 0.0], [-4.718, -2.724, 0.0], [1.583, 2.258, 37.96]], "species": ["Zn", "Zn", "Zn", "La", "Zn", "Zn", "N", "N", "N", "Ga", "Ga", "Ga", "N", "N", "N", "Al", "Al", "Al", "N", "N", "N", "Ga", "Ga", "Ga", "N", "N", "N", "Al", "Al", "Al", "N", "N", "N", "Ga", "Ga", "Ga", "N", "N", "N", "Al", "Al", "Al", "N", "N", "N", "Ga", "Ga", "Ga", "N", "N", "N", "Al", "Al", "Al", "Ga", "N", "N", "N", "Ga", "Ga", "La", "Zn", "Zn", "Zn", "Zn", "Zn", "La", "Zn", "Zn", "Zn", "Zn", "Zn", "La", "Zn", "Zn"], "cartesian_positions_angstrom": [[-3.16, 2.73, -14.552], [-0.803, 1.367, -14.552], [-0.803, 4.093, -14.552], [-3.16, 0.008, -12.734], [-0.014, 0.009, -12.537], [-1.588, 2.73, -12.537], [-0.001, -0.001, -10.556], [-1.573, 2.723, -10.555], [-3.147, -0.001, -10.428], [-1.554, 4.528, -9.845], [-0.02, 1.804, -9.844], [-3.146, 1.838, -9.842], [-0.011, 1.808, -7.899], [-3.145, 1.828, -7.898], [-1.562, 4.533, -7.9], [-3.146, -0.001, -7.334], [-1.573, 2.724, -7.303], [-0.0, -0.001, -7.303], [-3.147, 0.0, -5.442], [-0.001, 0.0, -5.423], [-1.574, 2.724, -5.423], [-4.716, -0.906, -4.756], [-1.576, 4.542, -4.756], [-3.146, 1.813, -4.756], [-4.718, -0.908, -2.798], [-1.573, 4.54, -2.798], [-3.145, 1.816, -2.798], [-3.145, 0.0, -2.226], [0.0, 0.0, -2.226], [-1.573, 2.724, -2.226], [-3.145, 0.0, -0.334], [0.0, 0.0, -0.334], [-1.573, 2.724, -0.334], [-4.718, -0.908, 0.334], [-1.573, 4.54, 0.334], [-3.145, 1.816, 0.334], [-4.718, -0.908, 2.3], [-1.573, 4.54, 2.3], [-3.145, 1.816, 2.3], [-3.145, 0.0, 2.872], [0.0, 0.0, 2.872], [-1.573, 2.724, 2.872], [-3.148, -0.002, 4.778], [-0.001, -0.0, 4.778], [-1.575, 2.723, 4.763], [-4.727, -0.904, 5.425], [-1.574, 4.531, 5.422], [-3.139, 1.82, 5.424], [-0.014, 1.826, 7.403], [-1.572, 4.521, 7.397], [-3.133, 1.825, 7.402], [-3.14, 0.0, 7.921], [-0.005, 0.001, 7.921], [-1.573, 2.725, 8.013], [-3.236, 1.782, 10.537], [-3.129, 0.005, 9.801], [-0.02, 0.005, 9.802], [-1.575, 2.715, 10.016], [-1.574, -0.85, 10.589], [-4.634, -0.94, 10.536], [-1.578, 2.319, 13.165], [0.078, -0.476, 12.837], [-3.239, -0.474, 12.836], [0.796, 3.624, 15.05], [-1.577, -0.439, 15.046], [0.771, 0.899, 15.052], [-1.576, 2.266, 17.16], [-0.001, -0.466, 17.167], [-3.154, -0.461, 17.168], [0.782, 0.903, 19.251], [-1.576, -0.46, 19.246], [0.784, 3.626, 19.251], [-1.577, 2.264, 21.297], [-0.007, -0.464, 21.348], [-3.15, -0.46, 21.349]]}, "structure_relaxed_in_r2scan": {"lattice_angstrom": [[0.0, 5.448, 0.0], [-4.718, -2.724, 0.0], [1.566, 2.206, 38.006]], "species": ["Zn", "Zn", "Zn", "La", "Zn", "Zn", "N", "N", "N", "Ga", "Ga", "Ga", "N", "N", "N", "Al", "Al", "Al", "N", "N", "N", "Ga", "Ga", "Ga", "N", "N", "N", "Al", "Al", "Al", "N", "N", "N", "Ga", "Ga", "Ga", "N", "N", "N", "Al", "Al", "Al", "N", "N", "N", "Ga", "Ga", "Ga", "N", "N", "N", "Al", "Al", "Al", "Ga", "N", "N", "N", "Ga", "Ga", "La", "Zn", "Zn", "Zn", "Zn", "Zn", "La", "Zn", "Zn", "Zn", "Zn", "Zn", "La", "Zn", "Zn"], "cartesian_positions_angstrom": [[-3.152, 2.712, -14.562], [-0.796, 1.35, -14.564], [-0.792, 4.076, -14.573], [-3.153, -0.012, -12.778], [-0.004, -0.004, -12.516], [-1.583, 2.708, -12.516], [-0.002, -0.0, -10.529], [-1.574, 2.723, -10.529], [-3.147, -0.001, -10.448], [-1.563, 4.533, -9.853], [-0.014, 1.808, -9.852], [-3.147, 1.829, -9.853], [-0.008, 1.81, -7.885], [-3.146, 1.824, -7.885], [-1.566, 4.535, -7.886], [-3.146, -0.0, -7.332], [-1.573, 2.723, -7.31], [-0.001, -0.001, -7.31], [-3.146, -0.001, -5.43], [-0.0, -0.0, -5.417], [-1.573, 2.724, -5.417], [-4.716, -0.907, -4.761], [-1.575, 4.541, -4.761], [-3.146, 1.813, -4.761], [-4.718, -0.908, -2.798], [-1.573, 4.54, -2.798], [-3.145, 1.816, -2.798], [-3.145, 0.0, -2.226], [0.0, 0.0, -2.226], [-1.573, 2.724, -2.226], [-3.145, 0.0, -0.334], [0.0, 0.0, -0.334], [-1.573, 2.724, -0.334], [-4.718, -0.908, 0.334], [-1.573, 4.54, 0.334], [-3.145, 1.816, 0.334], [-4.718, -0.908, 2.3], [-1.573, 4.54, 2.3], [-3.145, 1.816, 2.3], [-3.145, 0.0, 2.872], [0.0, 0.0, 2.872], [-1.573, 2.724, 2.872], [-3.145, 0.011, 4.768], [0.0, 0.01, 4.768], [-1.572, 2.733, 4.754], [-4.724, -0.892, 5.428], [-1.572, 4.541, 5.427], [-3.138, 1.832, 5.429], [-0.01, 1.848, 7.387], [-1.571, 4.544, 7.384], [-3.134, 1.846, 7.388], [-3.138, 0.023, 7.934], [-0.005, 0.024, 7.935], [-1.572, 2.746, 8.021], [-3.229, 1.827, 10.555], [-3.124, 0.042, 9.799], [-0.019, 0.043, 9.8], [-1.572, 2.755, 9.98], [-1.571, -0.819, 10.607], [-4.632, -0.895, 10.558], [-1.572, 2.235, 13.194], [0.124, -0.538, 12.839], [-3.272, -0.534, 12.835], [0.803, 3.553, 15.074], [-1.578, -0.513, 15.089], [0.763, 0.824, 15.075], [-1.582, 2.195, 17.213], [-0.001, -0.526, 17.2], [-3.156, -0.532, 17.199], [0.777, 0.838, 19.296], [-1.582, -0.525, 19.281], [0.774, 3.56, 19.284], [-1.585, 2.197, 21.338], [-0.016, -0.534, 21.38], [-3.152, -0.521, 21.38]]}}], "notes_on_the_results": {"notes": ["the search could add or remove atoms at the chemical potentials given, as if from a reservoir, and the interface energy includes what that gained; had the two crystals been their only source, with pure elements left over or the alloy's proportions shifted, the same cells would give 1.31 J/m², or less if those elements reacted in turn"]}, "run_times": ["structure search with the learned potential PET-MAD (75 atoms): 388 s on 16 vCPUs (AMD EPYC).", "r²SCAN relaxation in our DFT code (75 atoms): 231 s on 16 vCPUs (AMD EPYC).", "r²SCAN single point in our DFT code (75 atoms): 176 s on 16 vCPUs (AMD EPYC)."]}